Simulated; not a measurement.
{"formula": "Ba2RuO2Se2", "space_group": "C2/m", "property": "infrared spectrum", "method": {"name": "r²SCAN, from the harmonic vibrations at Γ and the Born charges, with those charges from Berry phases, and with the electronic permittivity in HSE06", "program": "dft", "known_error": "In our tests of r²SCAN on 200 measured infrared and Raman lines of 41 crystals, half of the frequencies were within 1.6% and nine in ten within 7%, soft ones worst, but no intensity was compared with a measurement; none of those tests was on a magnet."}, "notes": ["In our tests HSE06's electronic permittivity was 5% below the measured one in MnO, and 7 to 25% below PBEsol+U's in four oxides.", "By symmetry, the optical modes are 6Ag + 3Bg, seen in Raman spectra alone; and 3Au + 6Bu, seen in infrared spectra alone.", "Only a few kinds of bond are examined in naming a mode's motion, so it may also stretch others.", "The magnetic order has less symmetry than the atoms, and the modes are averaged over its domains, so any splitting that it causes is left out.", "The lines are at their harmonic, transverse frequencies. Stability away from Γ wasn't calculated. Intensities are areas, averaged over directions and for a mole of the formula as it's written. A relative one has the largest as 100, and is null where symmetry forbids the line. Brackets give the direction of the field that is absorbed. Only the main shares of the kinetic energy are given.", "The remaining notes are on the crystal's structure and ground state.", "r²SCAN can choose the wrong magnetic order, or give one to a crystal that really has none."], "caution": "The crystal's structure or ground state is in some doubt; see the notes after the results.", "values": {"infrared_active_lines": 9, "strongest_line_cm-1": 503, "its_intensity_km_per_mol": 2303, "total_intensity_km_per_mol": 4545, "highest_polar_longitudinal_frequency_cm-1": 632, "lines": [{"frequency_cm-1": 82, "symmetry": "Bg", "relative_intensity": null, "raman_active": true, "kinetic_energy": "Ba 98%"}, {"frequency_cm-1": 84, "symmetry": "Ag", "relative_intensity": null, "raman_active": true, "kinetic_energy": "Ba 71%, Se 29%"}, {"frequency_cm-1": 95, "symmetry": "Au (∥ b)", "relative_intensity": 4, "raman_active": false, "kinetic_energy": "Ba 49%, Se 32%, Ru 19%"}, {"frequency_cm-1": 96, "symmetry": "Bu (⊥ b)", "relative_intensity": 6, "raman_active": false, "kinetic_energy": "Ba 48%, Se 41%"}, {"frequency_cm-1": 121, "symmetry": "Ag", "relative_intensity": null, "raman_active": true, "kinetic_energy": "Se 67%, Ba 27%"}, {"frequency_cm-1": 129, "symmetry": "Ag", "relative_intensity": null, "raman_active": true, "kinetic_energy": "Ba 99%"}, {"frequency_cm-1": 130, "symmetry": "Bu (⊥ b)", "relative_intensity": 13, "raman_active": false, "kinetic_energy": "Ba 48%, Se 44%"}, {"frequency_cm-1": 141, "symmetry": "Bg", "relative_intensity": null, "raman_active": true, "kinetic_energy": "Se 100%", "motion": "stretches Ru–Se"}, {"frequency_cm-1": 152, "symmetry": "Au (∥ b)", "relative_intensity": 21, "raman_active": false, "kinetic_energy": "Ru 62%, Se 38%", "motion": "stretches Ru–Se"}, {"frequency_cm-1": 166, "symmetry": "Ag", "relative_intensity": null, "raman_active": true, "kinetic_energy": "Se 98%"}, {"frequency_cm-1": 168, "symmetry": "Bu (⊥ b)", "relative_intensity": 2, "raman_active": false, "kinetic_energy": "Ru 63%, Se 33%", "motion": "shifts RuO₂ groups"}, {"frequency_cm-1": 191, "symmetry": "Bu (⊥ b)", "relative_intensity": 4, "raman_active": false, "kinetic_energy": "Ru 53%, Se 26%, O 17%", "motion": "shifts RuO₂ groups"}, {"frequency_cm-1": 279, "symmetry": "Ag", "relative_intensity": null, "raman_active": true, "kinetic_energy": "O 94%", "motion": "turns RuO₂ groups"}, {"frequency_cm-1": 318, "symmetry": "Bg", "relative_intensity": null, "raman_active": true, "kinetic_energy": "O 98%", "motion": "turns RuO₂ groups"}, {"frequency_cm-1": 322, "symmetry": "Bu (⊥ b)", "relative_intensity": 18, "raman_active": false, "kinetic_energy": "O 89%", "motion": "bends RuO₂ groups"}, {"frequency_cm-1": 326, "symmetry": "Au (∥ b)", "relative_intensity": 29, "raman_active": false, "kinetic_energy": "O 94%", "motion": "bends RuO₂ groups"}, {"frequency_cm-1": 503, "symmetry": "Bu (⊥ b)", "relative_intensity": 100, "raman_active": false, "kinetic_energy": "O 77%, Ru 22%", "motion": "stretches Ru–O antisymmetrically"}, {"frequency_cm-1": 621, "symmetry": "Ag", "relative_intensity": null, "raman_active": true, "kinetic_energy": "O 100%", "motion": "stretches Ru–O symmetrically"}]}, "structure": {"cell": {"a": 12.358, "b": 4.033, "c": 7.229, "beta": 120.27}, "sites": [["Ba", "4i", 0.19, 0, 0.727], ["Ru", "2a", 0, 0, 0], ["O", "4i", 0.1737, 0, 0.0769], ["Se", "4i", 0.46, 0, 0.7372]], "relaxed_in": "r²SCAN", "starting_structure": "a calculated one from the Alexandria database"}, "ground_state": {"method": "r²SCAN", "program": "dft", "energy_above_hull_meV_per_atom": 57, "magnetic_order": "antiferromagnetic"}, "notes_on_the_results": {"notes": ["The Born charges, as means over directions and each element's atoms, are 3.01 for Ba, 3.89 for Ru, −2.73 for O and −2.22 for Se. A line's dipole needn't follow from the mean Born charges, since their principal values run from 1.88 to 5.20 for Ru, from −4.38 to −1.59 for O and from −3.30 to −1.21 for Se.", "The remaining notes are on the crystal's structure and ground state.", "Without a U, the gap in r²SCAN of a compound with moments on an open d shell can be several times too narrow.", "The ground state leaves out spin–orbit coupling, which is strong on Ru, and can change or remove the moments, and with them the order and any gap."]}, "run_times": {"this_property": ["r²SCAN finite-difference Γ-point phonons with their ground state (14 atoms, 80 k-points, spin-polarised): 9.0 min on 16 vCPUs (Intel Xeon).", "r²SCAN single point with Berry-phase polarisation, 22 runs (14 atoms, 180 k-points, spin-polarised): 33 to 89 s each on 16 vCPUs (Intel Xeon), summing to 26 min.", "HSE06 single point (14 atoms, 36 k-points, spin-polarised): 43 s on 16 vCPUs (Intel Xeon).", "HSE06 DFPT permittivity and Born charges with their ground state (14 atoms, 36 k-points, further k-points of its own for the field's response, spin-polarised): 45 min on 32 vCPUs (Intel Xeon).", "Together these used 34 vCPU-hours."]}}